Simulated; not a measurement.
{"fragment": "Si2Cl6", "formula": "Si2Cl6", "covered_by": "Br*, 6 in the cell, or 4.8 a nm²", "face": "tetragonal MoSi₂(112)", "about": "Part of a network of reactions for the thermal atomic layer deposition of MoSi2 on itself. The slab was cut from the crystal at rev-vdW-DF2's lattice (a = 3.215, c = 7.867 Å), and is 8.3 Å thick, with its lowest 57% of atoms held and Si outermost. In rev-vdW-DF2 it had the lowest surface energy of 19 endings of 9 low-index faces that aren't polar, each in its smallest cell, at chemical potentials midway between those of the film's equilibria with its two neighbouring solids. In rev-vdW-DF2's tests of this slab with Cl, CO and an adatom, a finer k-mesh than the energies' moved an energy of adsorption by up to 0.02 eV (1.8%), a wider cell (where the site was the same) by 0.03 eV (2.3%), and more held layers by 0.09 eV (7.4%), where the percentages are of those energies' mean size. Its outer atoms shift off their symmetric places, in patterns that lie within 0.02 eV a cell of one another. The film is taken to be this form of the crystal, though it may grow in another, or be amorphous.", "method": "Plane-wave PAW DFT in our DFT code. rev-vdW-DF2 made the structures and vibrations, from starts that learned potentials proposed, and r²SCAN+rVV10, optB88-vdW and RPBE are single points on those structures. optB88-vdW is close kin to rev-vdW-DF2, so their agreement shows little. RPBE has no dispersion, so it binds large fragments too weakly, to the slab and to each other. A star marks what is adsorbed. Energies are electronic, with no zero-point energy unless they say so. PET-MAD ran with D3 dispersion. The slab is Mo24Si60, with its lowest 48 atoms held, in a cell of 1.24 nm² by 30 Å, with a dipole correction. Its k-mesh is 2×2 shifted for structures and 3×3 for energies, which are extrapolated from a Gaussian smearing of 0.2 eV. Each energy had a search for lower electronic states. rev-vdW-DF2's also tested for a magnet, and the other methods have spin only where it found one. In a bond or a structure the slab's atoms are marked (s) and the layer's (l), and z is from the slab's highest atom under the layer alone. Atoms count as bonded within 1.22 times the sum of their covalent radii plus 0.1 Å, and hollows of different stacking aren't told apart. Wavenumbers are with the slab held still, so by the reduced mass the stretch of a bond to one of its atoms is too low, by up to about half where that atom is much the lighter. The layer is held still too, so the stretch of a heavy atom's bond to one of its light atoms can be several times too low. The layer's copies are spectators, and whatever the equation names is added to them. Every structure has that same count, which stay whole on the slab but are arranged anew, and its energy is taken against the layer alone, as its own search arranged it, which needn't be the lowest way. What is added can squeeze the spectators into the rest of a small cell, which can cost more than on a wide face at this coverage. Only a metal atom that is added, bare or in a complex, may bond to spectators, and not if one of its ligands is their like. Any other bond to one counts as another species, and so as another step. Whether such a layer would form, or last at a process's temperature, isn't tested here.", "the_layer_alone_in_rev-vdW-DF2": {"copies_by_their_bonds": {"Br to 1 Si": 6}}, "known_errors": ["Against 9 binding energies of H, O and small molecules on Ru, Rh and Ir, derived from measurements, the mean absolute error was 0.33 eV (29% of the mean size) in rev-vdW-DF2, 0.49 (43%) in r²SCAN+rVV10, 0.33 (29%) in optB88-vdW and 0.29 (25%) in RPBE. In rev-vdW-DF2, all of them were too strong. RPBE's error is mostly that of NH₃ and two alkanes, which it binds too weakly or not at all. In rev-vdW-DF2, 7 differences between them of over 0.2 eV (0.61 on average) were 25% off, and 100% had the right sign. So rev-vdW-DF2 missed our pass mark (0.2 eV and 25%, with differences under 50% off and 85% right in sign). Trends between faces are barely tested. No measured case had a halogen, a precursor or a large ligand, or was on Mo or a compound.", "That check is of clean faces. Among spectators only two values were checked, water's binding among O on Ru and CO's barrier to burning among O on Rh (with 0.44 of a layer, against the measured 0.5), and the mean absolute error was 0.18 eV (20% of the mean size) in rev-vdW-DF2, 0.33 (37%) in r²SCAN+rVV10, 0.18 (21%) in optB88-vdW and 0.27 (30%) in RPBE. These are too few for a pass.", "A lower arrangement may exist. A fragment that is no step's reactant has seldom had such a start.", "Of 161 random states and tops on covered faces, a search twice as long from another seed found one lower by over 0.1 eV for 29 (18%), by 1.12 eV at most, and only a higher one for 25. It found one for 1 of the 2 that had none.", "In 14 random cases with no spin in the narrower cells, VASP's r²SCAN+rVV10 gave the saddles' heights over their two ends within 0.008 eV of this program's on average (1.0% of their mean size), and 0.04 eV at worst."], "search": "The learned potential PET-MAD relaxed 56 starts, and then 32 changes to the lowest. The starts brought the free molecule down onto the layer or into a hole in it, or took its poses from the clean face, so a lower form may lie behind a barrier. Another learned potential relaxed the lowest again. DFT relaxed 5 of the proposed structures.", "reaction": "Si2Cl6(g) → Si2Cl6*", "its_energy_eV": {"covered": {"rev-vdW-DF2": -0.38, "r²SCAN+rVV10": -0.42, "optB88-vdW": -0.55, "RPBE": 0.22, "range": "0.77 eV, 196% of their mean size (0.17 eV without RPBE)", "signs": "differ, but only by RPBE's"}, "clean": {"rev-vdW-DF2": -0.58, "r²SCAN+rVV10": -0.6, "optB88-vdW": -0.73, "RPBE": 0.38}}, "rise_from_the_clean_face_eV": {"rev-vdW-DF2": 0.2, "r²SCAN+rVV10": 0.17, "optB88-vdW": 0.19, "RPBE": -0.16, "range": "0.36 eV, 200% of their mean size (0.03 eV without RPBE)", "signs": "differ, but only by RPBE's"}, "in_rev-vdW-DF2": {"bonded": "it lies clear of the slab", "bonded_on_the_clean_face": "no bond to the slab", "bonds_to_the_slab_Å": "none, and the nearest contact is 5.05 Å", "own_bonds_Å": {"Cl1–Si2": 2.05, "Si2–Cl3": 2.05, "Si2–Cl4": 2.05, "Si2–Si5": 2.35, "Si5–Cl6": 2.05, "Si5–Cl7": 2.05, "Si5–Cl8": 2.05}, "bader_charge_e": -0.01, "bader_charges_e": {"Cl1": -0.72, "Si2": 2.15, "Cl3": -0.72, "Cl4": -0.72, "Si5": 2.15, "Cl6": -0.72, "Cl7": -0.72, "Cl8": -0.72}, "work_function_eV": {"the_layer_alone": 5.67, "with_it": 5.68}, "wavenumbers_cm-1": "9 14 18 23 29 33 35 59 61 116 117 122 165 166 198 198 227 330 432 564 565 571 583 594", "to_the_nearest_spectators_Å": ["Cl3–Br(l) 3.76", "Cl6–Br(l) 3.76", "Cl7–Br(l) 3.82"], "structure_Å": "Cl1 0.00 0.00 7.78; Si2 -1.01 -0.29 6.02; Cl3 -2.61 0.99 5.93; Cl4 0.25 0.07 4.45; Si5 -1.79 -2.50 5.97; Cl6 -0.19 -3.79 5.89; Cl7 -3.00 -2.80 4.35; Cl8 -2.86 -2.86 7.68; Br(l) -3.02 0.37 2.25; Br(l) 0.33 -3.03 2.25; Br(l) -6.20 -2.94 2.26"}, "run_times": ["a search for a fragment's layers with the learned potential PET-MAD (102 atoms): 2,178 s on 16 vCPUs (AMD EPYC).", "anneals by molecular dynamics, and relaxations with a learned potential, and not DFT (90 atoms): 118 s on one shared H100.", "relaxations with a learned potential, and not DFT, 2 runs (90 to 98 atoms): 1 to 3 s each on one shared H100.", "rev-vdW-DF2 relaxation of a slab in our DFT code, 8 runs (90 to 98 atoms): 54 to 399 s each on 16 vCPUs (AMD EPYC, Intel Xeon).", "rev-vdW-DF2 single point on a slab in our DFT code, with a search for lower electronic states, 4 runs (90 to 98 atoms): 48 to 329 s each on 16 vCPUs (AMD EPYC, Intel Xeon).", "a search for a fragment's poses with the learned potential PET-MAD (92 atoms): 610 s on 16 vCPUs (AMD EPYC).", "a search for a fragment's poses among spectators with the learned potential PET-MAD (98 atoms): 464 s on 16 vCPUs (AMD EPYC).", "r²SCAN+rVV10 single point on a slab in our DFT code, with a search for lower electronic states, 2 runs (90 to 98 atoms): 108 to 118 s each on 16 vCPUs (AMD EPYC).", "optB88-vdW single point on a slab in our DFT code, with a search for lower electronic states, 2 runs (90 to 98 atoms): 39 to 53 s each on 16 vCPUs (AMD EPYC).", "RPBE single point on a slab in our DFT code, with a search for lower electronic states, 2 runs (90 to 98 atoms): 35 to 54 s each on 16 vCPUs (AMD EPYC, Intel Xeon).", "rev-vdW-DF2 force constants of an adsorbate by finite differences in our DFT code, 2 runs (98 atoms): 512 to 747 s each on 16 vCPUs (Intel Xeon)."]}